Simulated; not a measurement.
{"formula": "YScSe3", "space_group": "Pnma", "property": "lattice thermal conductivity", "of": {"temperature_K": 600}, "method": {"name": "the phonons' Boltzmann equation with three-phonon, four-phonon and isotope scattering, and wave-like tunnelling between branches, on forces from r²SCAN", "program": "The DFT code, phono3py 4.13 and FourPhonon 1.3, with our own scripts for the force constants", "known_error": "In our test of r²SCAN near 300 K on 7 crystals with such strongly damped phonons, it was typically a factor of 1.4 from the measured value, and mostly too low."}, "notes": ["Y and Sc are ordered here on sites with like surroundings, over which a real sample may mix them at random. The conductivity is the ordered model's. Scattering by disorder is left out, so the disordered alloy's may be several times lower, above all where it mixes unlike masses.", "The conductivity is a mean over directions, for the perfect lattice as it is at 0 K, whether or not that survives to this temperature.", "The force constants were fitted to the forces in 70 randomly displaced supercells, with Born charges found by perturbation theory with r²SCAN.", "The strongest bonds set the cubic forces' share, which says little of a loosely held atom.", "The carriers' medians are weighted by the heat that each mode carries, and that of the free path needn't be the product of the other two. These medians follow whichever modes still carry the heat, so more scattering can raise them.", "Branches are counted from the lowest at each wavevector.", "The phonons' mesh has 315 wavevectors, and a listed mode's share of the heat is that of all its equivalent wavevectors together. The modes nearest Γ also stand for the longer waves that the mesh misses, so their shares, and those of the lowest frequencies, depend on the mesh. The four-phonon rates are sampled at random, so the lifetime and share of a mode that is scattered mostly that way can be far off.", "Tunnelling between branches is in the conductivity, and is left out of the shares of the heat and of the medians.", "An element's sites are numbered in the order in which the structure lists them.", "Wavevectors q are in the reciprocal axes of the conventional cell.", "The remaining notes are on the crystal's structure and ground state.", "The gap in r²SCAN is typically 20 to 30% too narrow, by our tests."], "caution": "Some of these results are doubtful; see the notes after them.", "values": {"conductivity_W_per_m_K": 0.98, "conductivity_by_axis_W_per_m_K": {"a": 1.1, "b": 0.94, "c": 0.89}, "isotopically_pure_conductivity_W_per_m_K": 0.99, "conductivity_in_100_nm_grains_W_per_m_K": 0.89, "conductivity_by_axis_within_one_100_nm_grain_W_per_m_K": {"a": 1.0, "b": 0.89, "c": 0.79}, "frequency_below_which_heat_is_carried_in_100_nm_grains_cm-1": {"50%": 54, "90%": 182}, "percent_of_heat_by_the_lowest_three_branches_in_100_nm_grains": 33, "lattice_thermal_diffusivity_mm2_per_s": 0.59, "isochoric_heat_capacity_MJ_per_m3_K": 1.68, "heat_carriers": {"median_free_path_nm": 3.3, "median_speed_km_per_s": 1.8, "median_lifetime_ps": 2.1, "percent_of_heat_capacity_that_carries_half_the_heat": 1.5}, "frequency_below_which_heat_is_carried_cm-1": {"50%": 45, "90%": 171}, "percent_of_heat_by_frequency_cm-1": {"0 to 25": 22, "25 to 50": 31, "50 to 75": 14, "75 to 100": 7, "100 to 125": 8, "125 to 150": 5, "150 to 175": 3, "175 to 200": 4, "200 to 225": 2, "over 225": 4}, "percent_of_heat_by_branch": {"1": 9, "2": 16, "3": 10, "4": 23, "5": 4, "6": 3, "7 to 60": 36}, "modes_that_carry_the_most_heat": [{"branch": 4, "at": "q = (0, 0, 1/9)", "equivalent_wavevectors": 2, "frequency_cm-1": 25, "speed_km_per_s": 4.3, "lifetime_ps": 21, "percent_of_heat": 5.2}, {"branch": 4, "at": "q = (1/7, 0, 0)", "equivalent_wavevectors": 2, "frequency_cm-1": 35, "speed_km_per_s": 5.2, "lifetime_ps": 11, "percent_of_heat": 5.1}, {"branch": 2, "at": "q = (1/7, 0, 1/9)", "equivalent_wavevectors": 4, "frequency_cm-1": 22, "speed_km_per_s": 2.5, "lifetime_ps": 24, "percent_of_heat": 4.2}, {"branch": 4, "at": "q = (1/7, 0, 1/9)", "equivalent_wavevectors": 4, "frequency_cm-1": 43, "speed_km_per_s": 4.8, "lifetime_ps": 5.3, "percent_of_heat": 3.2}, {"branch": 4, "at": "q = (0, 1/5, 0)", "equivalent_wavevectors": 2, "frequency_cm-1": 28, "speed_km_per_s": 3.6, "lifetime_ps": 9.7, "percent_of_heat": 2.2}, {"branch": 4, "at": "q = (0, 1/5, 1/9)", "equivalent_wavevectors": 4, "frequency_cm-1": 34, "speed_km_per_s": 3.5, "lifetime_ps": 6.5, "percent_of_heat": 2.2}, {"branch": 2, "at": "q = (1/7, 0, 0)", "equivalent_wavevectors": 2, "frequency_cm-1": 19, "speed_km_per_s": 2.9, "lifetime_ps": 14, "percent_of_heat": 1.9}, {"branch": 2, "at": "q = (0, 0, 1/9)", "equivalent_wavevectors": 2, "frequency_cm-1": 16, "speed_km_per_s": 2.8, "lifetime_ps": 17, "percent_of_heat": 1.9}], "heat_capacity_weighted_anharmonic_linewidth_percent_of_frequency": 5.4, "cubic_forces_at_classical_thermal_displacements_percent_of_harmonic": 26, "four_phonon_percent_of_heat_carrying_phonons_scattering": 23, "tunnelling_percent_of_conductivity": 37}, "structure": {"cell": {"a": 7.321, "b": 9.966, "c": 6.662}, "sites": [["Y", "4c", 0.1065, 0.25, 0.4559], ["Sc", "4a", 0, 0, 0], ["Se", "4c", 0.4541, 0.25, 0.6476], ["Se", "8d", 0.1824, 0.5712, 0.6731]], "relaxed_in": "r²SCAN", "starting_structure": "a calculated one from the Alexandria database"}, "ground_state": {"method": "r²SCAN", "program": "dft", "energy_above_hull_meV_per_atom": 22, "magnetic_order": "none"}, "notes_on_the_results": {"notes": ["The conductivity would be 24% higher without four-phonon scattering, and unchanged in the relaxation-time approximation.", "Our own correction for the longest sound waves, which phono3py's mesh samples poorly, gives 9% of the conductivity.", "The grains' walls are taken to scatter every phonon. The conductivity in grains includes 0.36 W/(m K) of tunnelling, which was calculated again with the walls' scattering added to the modes' widths. The values by axis within one grain include tunnelling.", "Tunnelling isn't calculated again for the mean values without four-phonon scattering and with one isotope of each element, but is held at 0.36 W/(m K).", "By the fitted force constants, the lowest optical mode at Γ is 17 cm⁻¹, with 64% of its kinetic energy on Se (59% on Se2) and 29% on Y; and the lowest mode of the waves that double the cell, at q = (0, 1/2, 0), is 30 cm⁻¹, moving the atoms mostly along c, with 63% of its kinetic energy on Se (47% on Se2 and 16% on Se1), 27% on Y and 11% on Sc. Under 40 cm⁻¹ the fit can be off by tens of cm⁻¹, and can hide a weak instability. A mode can be low because its atoms are heavy, so these shares needn't show which atom is held most loosely.", "At 600 K its phonons are strongly damped. Heat then also shifts their frequencies, which is left out, and can change the value by a third or more.", "A separate calculation of its harmonic spectrum, by frozen waves, found no imaginary mode at its own wavevectors."]}, "run_times": {"this_property": ["Drawing of randomly displaced supercells: 1 s on 4 vCPUs (AMD EPYC).", "r²SCAN single point, 74 runs: from 12 s (60 atoms, 2×2×2 k-mesh) to 5.0 min (100 atoms, 12 k-points) on 16 vCPUs, summing to 43 min.", "r²SCAN DFPT permittivity and Born charges with their ground state (20 atoms, 36 k-points, further k-points of its own for the field's response): 49 s on 16 vCPUs (AMD EPYC).", "phono3py and FourPhonon, phonon Boltzmann transport with three-phonon scattering and randomly sampled four-phonon processes, after a fit of force constants to given forces (20 atoms, 315 three-phonon q-points): 6.1 min on 16 vCPUs (AMD EPYC).", "Together these used 13 vCPU-hours."]}}